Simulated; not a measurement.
{"formula": "MnH10C8O12", "space_group": "P-1", "property": "magnetic ordering temperature, exchange couplings and magnons", "method": {"name": "r²SCAN+U+rVV10 (U = 1.7 eV on Mn) fit to collinear orders' energies, with a classical Monte Carlo", "program": "The DFT code and UppASD 6.0.2", "known_error": "On oxides and fluorides with a U it was mostly too low, and came within a quarter of the measured ordering temperature for 7 of 9 in our first test but only 1 of 11 in a second, where it gave 0.1 to 2 times the measured one, and it was far too high for a ferromagnetic iodide."}, "notes": ["These values belong to the calculated collinear order, which may well not be the real one, and another order would have others.", "The couplings are from the energies of collinear orders, with the relaxed crystal held. 14 runs were made, in cells of up to 62 atoms. The k-meshes have 18 to 27 points.", "The model leaves out anisotropy, which can hold a collinear order against a small gain.", "The Curie–Weiss temperature is much rougher than an ordering temperature, and can have the wrong sign where couplings compete.", "A coupling's neighbours are the number of such pairs that an atom of its first site has, on average.", "With the same couplings, quantum spins S would have mean-field and Curie–Weiss temperatures (S + 1)/S times as large as these classical ones.", "With a U the couplings and magnons may still be too strong. Classical spins order too low, which can hide that in the temperature.", "The remaining notes are on the crystal's structure and ground state.", "In our tests on oxides of divalent Mn or Ni, the gap in r²SCAN with a U was mostly too narrow, by up to 1.8 eV.", "r²SCAN+U+rVV10 can choose the wrong magnetic order, or give one to a crystal that really has none."], "caution": "Some of these results are doubtful; see the notes after them.", "values": {"curie_temperature_K": null, "mean_field_temperature_K": null, "curie_weiss_temperature_K": -0.75, "model_keeps_the_order": false, "magnon_bandwidth_meV": null, "mean_spins_with_what_they_induce_μB": {"Mn": 5.0}, "chief_couplings": [{"pair": "Mn–Mn", "distance_Å": 5.07, "neighbours": 2, "J_meV": -0.07}, {"pair": "Mn–Mn", "distance_Å": 7.32, "neighbours": 2, "J_meV": 0.0}, {"pair": "Mn–Mn", "distance_Å": 7.77, "neighbours": 2, "J_meV": -0.01}, {"pair": "Mn–Mn", "distance_Å": 9.11, "neighbours": 2, "J_meV": -0.02}]}, "structure": {"cell": {"a": 5.072, "b": 7.317, "c": 8.834, "alpha": 65.34, "beta": 76.58, "gamma": 75.24}, "sites": [["Mn", "1a", 0, 0, 0], ["H", "1b", 0, 0, 0.5], ["H", "1g", 0, 0.5, 0.5], ["H", "2i", 0.088, 0.3886, 0.8602], ["H", "2i", 0.1834, 0.2996, 0.0369], ["H", "2i", 0.2402, 0.823, 0.2842], ["H", "2i", 0.4692, 0.7747, 0.1441], ["C", "2i", 0.3285, 0.3148, 0.2833], ["C", "2i", 0.3692, 0.3325, 0.4359], ["C", "2i", 0.3654, 0.7984, 0.5661], ["C", "2i", 0.4, 0.822, 0.7159], ["O", "2i", 0.1421, 0.3764, 0.1953], ["O", "2i", 0.1934, 0.2664, 0.9373], ["O", "2i", 0.1828, 0.8744, 0.4678], ["O", "2i", 0.2276, 0.4157, 0.5356], ["O", "2i", 0.2698, 0.9246, 0.7995], ["O", "2i", 0.2689, 0.7992, 0.1801]], "relaxed_in": "r²SCAN+U+rVV10 (U = 1.7 eV on Mn)", "starting_structure": "a measured one from the Crystallography Open Database"}, "ground_state": {"method": "r²SCAN+U+rVV10", "program": "dft", "energy_above_hull_meV_per_atom": 197, "magnetic_order": "ferromagnetic", "kind_of_order_is_decided_in_this_method": false}, "notes_on_the_results": {"notes": ["They are fitted to E = −Σ J e·e over pairs of unit vectors, so a positive J favours parallel spins. There are 6 couplings, out to 9.1 Å, which take in those of longer bonds. Of the couplings, 2 are too small to tell from none, and taken as none. The fit misses the energies by 0.00 meV per spin, where those energies span 0.20 meV per spin. One of the orders lies 0.20 meV per spin below the calculated order.", "All of one atom's couplings add up to: Mn −0.19 meV.", "Cooled in UppASD, the model ends in another collinear order, 0.20 meV per spin below this order. In that state the Mn–Mn pairs at 5.07 Å that are parallel in this order have a mean cosine of −1.00, and the Mn–Mn pairs at 9.11 Å that are parallel in this order have a mean cosine of −1.00.", "In a classical Monte Carlo (UppASD) the cooled state orders at 0.49 K, against 0.80 K in mean field. Since that state isn't the collinear order that was calculated, neither of its temperatures is given as a value.", "The remaining notes are on the crystal's structure and ground state.", "Its volume ends 6% smaller than in the measured structure from which it began. The calculation leaves out thermal and zero-point expansion.", "The magnetic order is undecided, since the lowest states are too close to rank with confidence.", "The gap depends on the order: in r²SCAN+U+rVV10 and on the same k-points, another state, with opposed spins and no net moment, has a gap that is 0.07 eV wider."]}, "run_times": {"this_property": ["r²SCAN+U+rVV10 single point, 14 runs (62 atoms, spin-polarised): from 12 s (18 k-points) to 27 s (3×3×3 k-mesh) on 16 vCPUs (AMD EPYC), summing to 3.8 min.", "UppASD, classical Heisenberg Monte Carlo temperature scan with the model's ground state (1 spin and 4 couplings per cell, supercells of some thousands of spins): 25 s on 16 vCPUs (AMD EPYC).", "Together these used 67 vCPU-minutes."]}}